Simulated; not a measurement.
{"formula": "Pd6Sb2As", "space_group": "P-62m", "property": "Bader charges", "method": {"name": "r²SCAN, with Bader's analysis of the density", "program": "our DFT code", "known_error": "In our tests on over 100 crystals, our DFT code's and VASP's mean charges of an element differed by 0.01 e in the median, and by about 0.3 e at most, in perchlorates, where our DFT code's match a calculation with all the electrons."}, "notes": ["A Bader charge is not an oxidation state: in a salt it's usually smaller, and in an alloy it also counts how the atoms share the space.", "Our own script averages the atoms' charges, and gives any maximum of the density on a bond between two like atoms of a non-metal or metalloid to those atoms.", "Electrons between the atoms, as in an electride, count as an atom's unless the density has a maximum there.", "The values leave out spin–orbit coupling."], "structure": {"cell": {"a": 7.297, "c": 3.256}, "sites": [["Pd", "3f", 0.2767, 0, 0], ["Pd", "3g", 0.6262, 0, 0.5], ["Sb", "2c", "1/3", "2/3", 0], ["As", "1b", 0, 0, 0.5]], "relaxed_in": "r²SCAN", "starting_structure": "a calculated one from the Alexandria database"}, "values": {"mean_charges_e": {"Pd": -0.17, "Sb": 0.49, "As": 0.05}, "mean_basin_volumes_Å3": {"Pd": 16.6, "Sb": 17.9, "As": 15.0}}, "ground_state": {"method": "r²SCAN", "program": "our DFT code", "energy_above_hull_meV_per_atom": 46, "magnetic_order": "none"}, "run_times": {"this_property": ["Our DFT code, r²SCAN single point with Bader charges (9 atoms, 735 k-points): 36 s on 4 vCPUs (AMD EPYC)."]}}